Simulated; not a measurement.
{"formula": "LaCuAsO", "space_group": "P4/nmm", "property": "relaxed structure and formation energy", "method": {"name": "r²SCAN", "program": "dft", "known_error": "On compounds other than oxides and halides in our tests, it missed measured formation enthalpies by 0.06 eV per atom and volumes by 1.6% on average. Its competing phases and elements may have used any of our builds. Put on one zero, their energies agreed within 0.13 meV per atom in nine of ten, but about one magnetic run in fifty ended in another state."}, "notes": ["A learned potential took the relaxation's first steps, and DFT finished it. No distortion of lower symmetry was looked for, except any that an order of spins or orbitals brings, so the crystal may be unstable against one.", "The hull is built from a list of measured and predicted phases of these elements, in the same method. Most of those were relaxed by a learned potential and then loosely by DFT, which in a few left the potential's cell as it was.", "In our tests the cohesive energies of 22 transition metals missed by 0.4 eV per atom on average, and a compound carries its elements' errors in proportion.", "The states at the Fermi level are averaged over about 0.1 eV.", "The formation energy is relative to double hcp La, fcc Cu, black As (not its usual form) and O₂ molecules.", "Our list of phases has no other structure of this formula, so none was compared.", "r²SCAN binds monovalent Cu in oxides too weakly against divalent Cu and the metal, by about 0.1 eV for each Cu atom in our test against measurement. So it makes Cu₂O unstable against CuO and Cu, though the real one is stable."], "structure": {"origin_choice": 2, "cell": {"a": 4.095, "c": 8.586}, "sites": [["La", "2c", 0.25, 0.25, 0.3584], ["Cu", "2a", 0.75, 0.25, 0], ["As", "2c", 0.25, 0.25, 0.848], ["O", "2b", 0.75, 0.25, 0.5]], "relaxed_in": "r²SCAN", "before_relaxation": {"source": "a calculated one from the Open Quantum Materials Database", "space_group": "P4/nmm", "origin_choice": 2, "cell": {"a": 4.107, "c": 8.479}, "sites": [["La", "2c", 0.25, 0.25, 0.3571], ["Cu", "2a", 0.75, 0.25, 0], ["As", "2c", 0.25, 0.25, 0.8453], ["O", "2b", 0.75, 0.25, 0.5]]}}, "values": {"formation_energy_eV_per_atom": -1.935, "energy_above_hull_meV_per_atom": 0, "cohesive_energy_eV_per_atom": 5.32, "band_gap_eV": 0.0, "states_at_fermi_level_per_eV_per_atom": 0.38, "unenhanced_sommerfeld_coefficient_mJ_per_K2_per_mol_of_atoms": 0.89, "density_g_per_cm3": 6.77, "volume_Å3_per_atom": 18.0, "magnetic_order": "none", "dimensions_of_bonding": 3, "is_polar": false, "nearest_neighbours_Å": {"La–O": 2.38, "Cu–As": 2.43}, "neighbours": {"La": "4 O at 2.38 Å and 4 As at 3.39 Å", "Cu": "4 As at 2.43 Å and 4 Cu at 2.90 Å [CuAs₄ tetrahedron, angles 107 to 115°]", "As": "4 Cu at 2.43 Å and 4 La at 3.39 Å", "O": "4 La at 2.38 Å"}, "shortest_distances_of_other_pairs_Å": {"La–Cu": 3.7, "La–La": 3.78}, "lowest_mixture_of_other_formulas": [{"formula": "La3Cu4As4O2", "space_group": "I4/mmm", "share_of_atoms": 0.65, "formation_energy_eV_per_atom": -1.514, "structure_is_by_analogy": true}, {"formula": "La2O3", "space_group": "P-3m1", "share_of_atoms": 0.25, "formation_energy_eV_per_atom": -3.683, "structure_is_from": "the Materials Project"}, {"formula": "CuAs10", "space_group": "P-1", "share_of_atoms": 0.055, "formation_energy_eV_per_atom": -0.011, "structure_is_by_analogy": true}, {"formula": "Cu", "share_of_atoms": 0.045}], "energy_above_that_mixture_meV_per_atom": -30}, "notes_on_the_results": {"notes": ["Through its 4 As and 4 O, La shares faces with 4 La, edges with 4 La and 4 Cu, and corners with 4 La and 8 Cu. Through its 4 As, Cu shares edges with 4 La and 4 Cu, and corners with 8 La and 4 Cu (Cu–As–Cu 115°).", "The relaxed crystal is itself among the listed phases, one from OQMD.", "No lower state came from starting with parallel or opposed spins. The first, coarse run had moments, which died in the relaxation."]}, "run_times": {"relaxation_and_ground_state": ["The learned potential PET-MAD, first guess at the structure, which DFT may not use (8 atoms): 12 s on 4 vCPUs (AMD EPYC).", "r²SCAN single point, 9 runs (8 atoms): from 11 s (64 k-points, spin-polarised) to 21 s (294 k-points, spin-polarised, light settings) on 4 vCPUs (AMD EPYC), summing to 2.2 min.", "r²SCAN single point, 3 runs (16 atoms, spin-polarised, light settings): from 9 s (196 k-points) to 17 s (192 k-points) on 16 vCPUs (AMD EPYC), summing to 36 s.", "r²SCAN relaxation, 2 runs (8 atoms, 294 k-points, spin-polarised, 6 steps): 14 to 17 s each on 16 vCPUs (AMD EPYC).", "r²SCAN single point with band energies (8 atoms, 294 k-points, bands at 160 k-points): 25 s on 4 vCPUs (AMD EPYC).", "Together these used 29 vCPU-minutes."]}}